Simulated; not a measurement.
{"material": "AlN with Ca on 8.33% of the cation sites and Zr on 8.33% of the cation sites, stress-free", "series": ["AlN with 4 X on cation sites and 4 Zr on cation sites, in a cell of 48 formula units, stress-free: the element X changes", "AlN with 4 Ca on cation sites and 4 X on cation sites, in a cell of 48 formula units, stress-free: the element X changes", "AlN with n Ca on cation sites and n Zr on cation sites, in a cell of 48 formula units, stress-free: the number n changes", "Wurtzites with 4 Ca on cation sites and 4 Zr on cation sites, in a cell of 48 formula units, stress-free: the host changes"], "method": "Plane-wave PAW DFT in our DFT code, with static nuclei, in a neutral periodic cell of 48 formula units, Al40Ca4Zr4N48. Structures were searched with the learned potential PET-MAD, which also proposed the steps, and relaxed on r²SCAN+rVV10's forces at the k-point (¼, ¼, ¼). Values in r²SCAN, PBEsol and LDA are each relaxed again in that functional, on its own lattice, and HSE06's are single points on the r²SCAN+rVV10 structures. Energies, gaps and charges are taken on four k-points that include Γ, after a search for lower electronic states, which also tries spin in the main method, and in the others if the gap is narrow. A gap is between the last filled and the first empty level there, a defect's included. The smooth cutoff is centred at 570 eV, or 510 eV in HSE06. The cell's size and c/a are free, and it keeps its hexagonal or cubic shape. The cations are in one fixed quasi-random arrangement. Coordinations are Hoppe's effective ones, with their weighted bond lengths. The layered structure is the wurtzite's own cell, relaxed with each column's mean buckling held at zero, so it needn't be a minimum. Rock salt and zinc blende have a quasi-random arrangement of their own. Two cells' levels are lined up by the mean electrostatic potential at their N atoms. There is no vibrational, surface or interface energy.", "known_errors": ["The checks against measurements give mean differences, for r²SCAN+rVV10 unless another method is named. Our marks were set beforehand. A value's is in brackets, and changes between compositions or stresses have to be within 50% of their size, with 80% going the right way.", "The lattice constant a, against AlScN and GaScN films: 0.8% off on 13 values (mark 1%); the changes are 31% off; 9 of 9 go the right way. This met our marks.", "The ratio c/a, against AlScN, AlBN, GaScN and ZnMgO films: 0.9% off on 20 values (mark 1.5%); the changes are 33% off; 12 of 12 go the right way. This met our marks.", "The HSE06 gap, against AlScN, AlBN, AlYN and ZnMgO films: 12% off on 13 values (mark 10%); the changes are 39% off; 7 of 8 go the right way. This missed our marks.", "The dopant's share past which rock salt is lower than wurtzite, against where it first appears in films: 33% off on 4 values (mark 25%). This missed our marks. It's 49% against 35 to 40% in AlScN, 37% against 58% in ZnMgO, and 19% against 30% in AlCrN.", "Other dopants weren't checked, nor the effects of vacancies or strain.", "VASP's r²SCAN+rVV10 differs by 1% on 7 energies (of 339 meV per formula unit on average).", "In undoped crystals, on 33 energies (of 350 meV per formula unit on average), the differences from the RPA are 3% for r²SCAN+rVV10, 5% for r²SCAN, 9% for PBEsol, 6% for LDA and 4% for HSE06.", "A doped cell's stress-free phases are searched twice, the second time harder. So a lower form may remain.", "Another quasi-random arrangement of the dopants changed 36 energies between phases by 5% on average, and 27 meV per formula unit at most."], "energy_over_the_wurtzite_phase_meV_per_formula_unit": {"layered hexagonal (held flat)": {"r²SCAN+rVV10": 194.9, "r²SCAN": 204.7, "PBEsol": 152.5, "LDA": 148.5, "HSE06": 191.0, "methods_agree_on_the_sign": "yes"}, "rock salt": {"r²SCAN+rVV10": 282.6, "r²SCAN": 325.3, "PBEsol": 188.3, "LDA": 174.1, "HSE06": 281.3, "methods_agree_on_the_sign": "yes"}, "zinc blende": {"r²SCAN+rVV10": 62.2, "r²SCAN": 62.1, "PBEsol": 58.7, "LDA": 60.3, "HSE06": 66.4, "methods_agree_on_the_sign": "yes"}}, "lowest_of_these": {"r²SCAN+rVV10": "wurtzite", "r²SCAN": "wurtzite", "PBEsol": "wurtzite", "LDA": "wurtzite", "HSE06": "wurtzite"}, "changes": {"from": "AlN, stress-free", "the layered hexagonal (held flat) phase's energy over the wurtzite phase's, in meV per formula unit": {"r²SCAN+rVV10": -22.5, "r²SCAN": -22.7, "PBEsol": -32.2, "LDA": -32.7, "HSE06": -24.9, "methods_agree_on_the_sign": "yes"}, "the rock salt phase's energy over the wurtzite phase's, in meV per formula unit": {"r²SCAN+rVV10": -18.3, "r²SCAN": -16.9, "PBEsol": -20.4, "LDA": -19.9, "HSE06": -9.1, "methods_agree_on_the_sign": "yes"}, "the zinc blende phase's energy over the wurtzite phase's, in meV per formula unit": {"r²SCAN+rVV10": 14.3, "r²SCAN": 13.8, "PBEsol": 14.2, "LDA": 15.2, "HSE06": 14.1, "methods_agree_on_the_sign": "yes"}, "the wurtzite phase's gap, in eV": {"r²SCAN+rVV10": -2.26, "r²SCAN": -2.26, "PBEsol": -1.85, "LDA": -2.18, "HSE06": -2.17, "methods_agree_on_the_sign": "yes"}, "the wurtzite phase's last filled and first empty levels, in eV": {"HSE06": [0.72, -1.45]}}, "phases": {"wurtzite": {"search": "PET-MAD relaxed 51 starts, of which 51 kept this phase, and r²SCAN+rVV10 refined 2.", "r²SCAN+rVV10": {"a_A": 3.207, "c_A": 5.048, "c_over_a": 1.574, "mean_u": 0.3866, "least_and_most_buckling_of_a_column_A": [0.24, 0.68], "volume_per_cation_site_A3": 22.47, "by_element": {"Al": {"coordination": 3.9, "bond_A": 1.901, "bader_charge_e": 2.49}, "Ca": {"coordination": 4.0, "bond_A": 2.251, "bader_charge_e": 1.43}, "Zr": {"coordination": 4.1, "bond_A": 2.069, "bader_charge_e": 2.3}, "N": {"coordination": 3.7, "bond_A": 1.918, "bader_charge_e": -2.39}}}, "r²SCAN": {"a_A": 3.211, "c_A": 5.057}, "PBEsol": {"a_A": 3.213, "c_A": 5.047}, "LDA": {"a_A": 3.189, "c_A": 5.003}, "gap_eV": {"r²SCAN+rVV10": 2.63, "r²SCAN": 2.64, "PBEsol": 2.26, "LDA": 2.24, "HSE06": 3.46}}, "layered hexagonal (held flat)": {"r²SCAN+rVV10": {"a_A": 3.381, "c_A": 4.303, "c_over_a": 1.273, "mean_u": 0.5, "least_and_most_buckling_of_a_column_A": [0.0, 0.0], "volume_per_cation_site_A3": 21.3, "by_element": {"Al": {"coordination": 4.4, "bond_A": 1.959, "bader_charge_e": 2.51}, "Ca": {"coordination": 4.9, "bond_A": 2.224, "bader_charge_e": 1.39}, "Zr": {"coordination": 4.8, "bond_A": 2.101, "bader_charge_e": 2.32}, "N": {"coordination": 4.3, "bond_A": 1.98, "bader_charge_e": -2.4}}}, "r²SCAN": {"a_A": 3.385, "c_A": 4.311}, "PBEsol": {"a_A": 3.391, "c_A": 4.293}, "LDA": {"a_A": 3.366, "c_A": 4.253}, "gap_eV": {"r²SCAN+rVV10": 2.12, "r²SCAN": 2.13, "PBEsol": 1.76, "LDA": 1.73, "HSE06": 2.87}, "last_filled_and_first_empty_levels'_shifts_from_the_wurtzite_phase_eV": {"HSE06": [0.66, 0.08]}}, "rock salt": {"search": "PET-MAD relaxed 51 starts, of which 51 kept this phase, and r²SCAN+rVV10 refined 2.", "r²SCAN+rVV10": {"a_A": 4.181, "volume_per_cation_site_A3": 18.27, "by_element": {"Al": {"coordination": 5.7, "bond_A": 2.049, "bader_charge_e": 2.53}, "Zr": {"coordination": 5.8, "bond_A": 2.154, "bader_charge_e": 2.36}, "Ca": {"coordination": 5.9, "bond_A": 2.249, "bader_charge_e": 1.38}, "N": {"coordination": 5.6, "bond_A": 2.067, "bader_charge_e": -2.42}}}, "r²SCAN": {"a_A": 4.187}, "PBEsol": {"a_A": 4.184}, "LDA": {"a_A": 4.15}, "gap_eV": {"r²SCAN+rVV10": 2.36, "r²SCAN": 2.38, "PBEsol": 1.88, "LDA": 1.85, "HSE06": 3.08}, "last_filled_and_first_empty_levels'_shifts_from_the_wurtzite_phase_eV": {"HSE06": [0.23, -0.14]}}, "zinc blende": {"search": "PET-MAD relaxed 51 starts, of which 51 kept this phase, and r²SCAN+rVV10 refined 2.", "r²SCAN+rVV10": {"a_A": 4.484, "volume_per_cation_site_A3": 22.54, "by_element": {"Al": {"coordination": 4.0, "bond_A": 1.904, "bader_charge_e": 2.48}, "Zr": {"coordination": 4.0, "bond_A": 2.058, "bader_charge_e": 2.26}, "Ca": {"coordination": 4.0, "bond_A": 2.26, "bader_charge_e": 1.43}, "N": {"coordination": 3.7, "bond_A": 1.919, "bader_charge_e": -2.38}}}, "r²SCAN": {"a_A": 4.49}, "PBEsol": {"a_A": 4.491}, "LDA": {"a_A": 4.455}, "gap_eV": {"r²SCAN+rVV10": 2.32, "r²SCAN": 2.35, "PBEsol": 1.9, "LDA": 1.91, "HSE06": 3.05}, "last_filled_and_first_empty_levels'_shifts_from_the_wurtzite_phase_eV": {"HSE06": [0.05, -0.35]}}}, "r²SCAN+rVV10_structure_of_the_wurtzite_phase": {"cell_A": [[9.62, 0.0, 0.0], [0.0, 11.108, 0.0], [0.0, 0.0, 10.095]], "fractional_positions": {"Al": "0.0009 0.9993 0.9987; 0.1636 0.2465 0.9962; 0.0006 0.1617 0.2491; 0.1604 0.4062 0.2495; 0.9965 0.9984 0.5018; 0.1586 0.2506 0.5007; 0.9970 0.1652 0.7489; 0.1606 0.4080 0.7504; 0.0076 0.5031 0.9939; 0.1577 0.7557 0.0021; 0.0016 0.6724 0.2553; 0.1586 0.9255 0.2506; 0.9945 0.5012 0.5094; 0.1549 0.7579 0.5036; 0.9979 0.6687 0.7495; 0.1590 0.9194 0.7544; 0.3295 0.9977 0.9965; 0.5004 0.2531 0.0043; 0.3304 0.1735 0.2450; 0.5050 0.4029 0.2484; 0.5039 0.2451 0.4958; 0.3315 0.1572 0.7528; 0.3289 0.4911 0.0148; 0.4980 0.7516 0.9982; 0.5052 0.9292 0.2566; 0.5090 0.7560 0.5081; 0.4974 0.9161 0.7517; 0.8321 0.2516 0.9905; 0.6683 0.1591 0.2557; 0.6725 0.9965 0.5048; 0.8342 0.2460 0.5048; 0.6653 0.1652 0.7433; 0.8382 0.4185 0.7541; 0.6645 0.5006 0.9963; 0.8437 0.7514 0.9940; 0.8378 0.9240 0.2564; 0.6770 0.5006 0.5111; 0.8379 0.7526 0.5082; 0.6759 0.6721 0.7512; 0.8411 0.9151 0.7491", "Ca": "0.3323 0.0097 0.4944; 0.5046 0.4019 0.7514; 0.3295 0.6674 0.7573; 0.6678 0.0039 0.9864", "Zr": "0.3263 0.6729 0.2311; 0.3296 0.4895 0.4819; 0.8410 0.4123 0.2444; 0.6715 0.6757 0.2475", "N": "0.9974 0.0039 0.1884; 0.1585 0.2480 0.1847; 0.9970 0.1644 0.4395; 0.1368 0.4104 0.4341; 0.9983 0.0050 0.6898; 0.1625 0.2441 0.6923; 0.9970 0.1662 0.9388; 0.1677 0.4134 0.9429; 0.0159 0.5106 0.1849; 0.1490 0.7634 0.1905; 0.9959 0.6622 0.4426; 0.1407 0.9095 0.4312; 0.0016 0.4993 0.6977; 0.1409 0.7635 0.6865; 0.0043 0.6641 0.9396; 0.1635 0.9174 0.9472; 0.3316 0.0041 0.1985; 0.5062 0.2417 0.1928; 0.3286 0.2075 0.4253; 0.5265 0.4116 0.4407; 0.3263 0.9939 0.7157; 0.4947 0.2145 0.6745; 0.3336 0.1687 0.9462; 0.4952 0.4211 0.9748; 0.3317 0.4815 0.2143; 0.5021 0.7693 0.1871; 0.3331 0.6800 0.4461; 0.5240 0.9077 0.4382; 0.3096 0.4822 0.6735; 0.5246 0.7582 0.6894; 0.3270 0.6604 0.9947; 0.4753 0.9024 0.9360; 0.6725 0.9997 0.2100; 0.8331 0.2371 0.1848; 0.6725 0.1642 0.4439; 0.8351 0.4145 0.4490; 0.6729 0.9979 0.7004; 0.8343 0.2532 0.6920; 0.6630 0.2000 0.9251; 0.8383 0.4215 0.9510; 0.6602 0.4970 0.1888; 0.8486 0.7591 0.1876; 0.6730 0.6641 0.4498; 0.8355 0.9141 0.4465; 0.6915 0.5122 0.6942; 0.8373 0.7510 0.6939; 0.6690 0.6686 0.9509; 0.8603 0.9045 0.9320"}}, "run_times": ["one phase's search with PET-MAD, and its r²SCAN+rVV10 relaxations in our DFT code, 2 runs (96 atoms): 150 to 359 s each on 4 vCPUs (AMD EPYC).", "one phase's search with PET-MAD, and its r²SCAN+rVV10 relaxations in our DFT code, 4 runs (96 atoms): 77 to 170 s each on 8 vCPUs (AMD EPYC).", "one route's r²SCAN+rVV10 relaxations and elastic bands in our DFT code, with starts and steps from PET-MAD (96 atoms): 391 s on 8 vCPUs (AMD EPYC).", "r²SCAN+rVV10 single points in our DFT code, with a search for lower electronic states and Bader charges (96 atoms): 257 s on 16 vCPUs (AMD EPYC).", "the phases, bands and saddle relaxed again in r²SCAN, in our DFT code, with steps from PET-MAD (96 atoms): 287 s on 8 vCPUs (AMD EPYC).", "r²SCAN single points in our DFT code, with a search for lower electronic states (96 atoms): 95 s on 16 vCPUs (AMD EPYC).", "the phases, bands and saddle relaxed again in PBEsol, in our DFT code, with steps from PET-MAD (96 atoms): 451 s on 8 vCPUs (AMD EPYC).", "PBEsol single points in our DFT code, with a search for lower electronic states (96 atoms): 31 s on 16 vCPUs (AMD EPYC).", "the phases, bands and saddle relaxed again in LDA, in our DFT code, with steps from PET-MAD (96 atoms): 244 s on 8 vCPUs (AMD EPYC).", "LDA single points in our DFT code, with a search for lower electronic states (96 atoms): 25 s on 16 vCPUs (AMD EPYC).", "HSE06 single points in our DFT code, with a search for lower electronic states (96 atoms): 32 s on one H200."]}